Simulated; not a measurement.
{"formula": "La4Rh6O19", "space_group": "I23", "property": "Bader charges", "method": {"name": "r²SCAN, with Bader's analysis of the density", "program": "our DFT code", "known_error": "In our tests on over 100 crystals, our DFT code's and VASP's mean charges of an element differed by 0.01 e in the median, and by about 0.3 e at most, in perchlorates, where our DFT code's match a calculation with all the electrons."}, "notes": ["Sites are numbered by element in the order of the structure's list, and are given only where an element's atoms differ by 0.05 e or more.", "A Bader charge is not an oxidation state: in a salt it's usually smaller, and in an alloy it also counts how the atoms share the space.", "Our own script averages the atoms' charges, and gives any maximum of the density on a bond between two like atoms of a non-metal or metalloid to those atoms.", "Electrons between the atoms, as in an electride, count as an atom's unless the density has a maximum there.", "The remaining notes are on the crystal's structure and ground state.", "Without a U, r²SCAN can turn an insulating oxide or halide with moments into a metal.", "r²SCAN can give a metal moments that are too large, or that the real one lacks, and can choose the wrong order."], "caution": "The crystal's structure or ground state is in some doubt; see the notes after the results.", "structure": {"cell": {"a": 8.967}, "sites": [["La", "8c", 0.1612, 0.1612, 0.1612], ["Rh", "12e", 0.1611, 0.5, 0], ["O", "2a", 0, 0, 0], ["O", "12d", 0.3489, 0, 0], ["O", "24f", 0.0349, 0.2865, 0.6779]], "relaxed_in": "r²SCAN", "starting_structure": "a calculated one from the Alexandria database"}, "values": {"mean_charges_e": {"La": 2.25, "Rh": 1.68, "O": -1.0}, "charges_of_unlike_sites_e": {"O1": -1.38, "O2": -0.97, "O3": -0.99}, "mean_basin_volumes_Å3": {"La": 18.1, "Rh": 10.3, "O": 11.9}}, "ground_state": {"method": "r²SCAN", "program": "our DFT code", "energy_above_hull_meV_per_atom": 10, "magnetic_order": "ferromagnetic", "kind_of_order_is_decided_in_this_method": false}, "notes_on_the_results": {"notes": ["The remaining notes are on the crystal's structure and ground state.", "The magnetic order is undecided, since the lowest states are too close to rank with confidence.", "The ground state leaves out spin–orbit coupling, which is strong on Rh, and can change or remove the moments, and with them the order and any gap."]}, "run_times": {"this_property": ["Our DFT code, r²SCAN single point with Bader charges (29 atoms, 256 k-points, spin-polarised): 71 s on 16 vCPUs (Intel Xeon)."]}}